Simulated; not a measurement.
{"formula": "LaTiF6", "space_group": "Immm", "property": "electric field gradients and quadrupole couplings", "method": {"name": "r²SCAN+U (U = 1.4 eV on Ti)", "program": "dft", "known_error": "In our tests on 74 crystals, none a known magnet or with a U, 83 quadrupole couplings lay typically 10% from the measured ones, but small ones can be far off, and in four salts with nearly degenerate d orbitals Fe's Mössbauer splittings were mostly 1.6 to 3 times too large."}, "notes": ["The gradients are for atoms at rest. Vzz is the tensor's principal value of largest size. A coupling is the size of eQVzz/h, for the isotope's tabulated quadrupole moment Q (Stone, IAEA, INDC(NDS)-0833, 2021). A site's number counts its element's sites in the structure's order.", "The gradients are those of the magnetic state, whose order, uneven filling of the orbitals or slight distortion can give a site a gradient or an asymmetry that the structure's symmetry forbids. Where it makes a site's atoms differ, the largest is given. An NQR line leaves out the hyperfine field of that order, which would split it.", "The remaining notes are on the crystal's structure and ground state.", "In our tests on five chlorides and bromides, the gap in r²SCAN with a U was up to 1.5 eV too narrow. We have tested no fluoride, whose gap may be several eV too narrow.", "r²SCAN+U can choose the wrong magnetic order, or give one to a crystal that really has none.", "A U can give moments to a compound with one d electron that really has none, as it does the metal SrVO₃, and VO₂, whose ions really pair.", "With a U, an order of the d orbitals can distort a crystal far more than it really does."], "caution": "The crystal's structure or ground state is in some doubt; see the notes after the results.", "values": {"sites": {"La": {"Vzz_1e21_V_per_m2": -2.84, "asymmetry": 0.02, "Vzz_axis": "along c (towards a neighbouring F)", "isotope": "139La", "quadrupole_coupling_size_MHz": 14.1, "highest_NQR_line_MHz": 3.03}, "Ti": {"Vzz_1e21_V_per_m2": 9.17, "asymmetry": 0.14, "isotope": "49Ti", "quadrupole_coupling_size_MHz": 54.8, "highest_NQR_line_MHz": 11.7}, "F1": {"Vzz_1e21_V_per_m2": 5.62, "asymmetry": 0.34}, "F2": {"Vzz_1e21_V_per_m2": 5.58, "asymmetry": 0.2}}}, "structure": {"cell": {"a": 6.021, "b": 6.168, "c": 8.638}, "sites": [["La", "2a", 0, 0, 0], ["Ti", "2c", 0.5, 0.5, 0], ["F", "4i", 0, 0, 0.2683], ["F", "8n", 0.2746, 0.269, 0]], "relaxed_in": "r²SCAN+U (U = 1.4 eV on Ti)", "starting_structure": "a calculated one from the Alexandria database"}, "ground_state": {"method": "r²SCAN+U", "program": "dft", "energy_above_hull_meV_per_atom": 99, "magnetic_order": "ferromagnetic", "kind_of_order_is_decided_in_this_method": false}, "notes_on_the_results": {"notes": ["The remaining notes are on the crystal's structure and ground state.", "The crystal's relaxation began in space group Fm-3m with 8 atoms in the primitive cell, and didn't keep that symmetry.", "The magnetic order is undecided, since the lowest states are too close to rank with confidence.", "The gap depends on the order: in r²SCAN+U and on the same k-points, another state, with opposed spins and no net moment, has a gap that is 0.06 eV wider.", "The electrons with a U may settle in several states, and this is the lowest that a search found in this cell."]}, "run_times": {"this_property": ["r²SCAN+U single point with electric field gradients (8 atoms, 6×6×6 k-mesh, spin-polarised): 27 s on 4 vCPUs (AMD EPYC)."]}}